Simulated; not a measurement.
{"formula": "HgIBr", "space_group": "Cmc2_1", "property": "spin–orbit splittings at the band edges", "method": {"name": "r²SCAN with spin–orbit coupling", "program": "dft", "known_error": "In our tests on 11 semiconductors with no atom heavier than tellurium, r²SCAN's split-off energies were typically 5% under the measured ones (in Carrier and Wei, arXiv:cond-mat/0403409), while its gaps are usually too narrow, and its spin splittings have had only one test against measurement (Sakano et al., arXiv:1205.3005)."}, "notes": ["The bands, and so the gap, were made self-consistent with spin–orbit coupling, with no atom moved.", "Coordinates of k are in the reciprocal axes of the conventional cell.", "The remaining notes are on the crystal's structure and ground state.", "In a crystal of molecules, the gap in r²SCAN+rVV10 was typically 35 to 45% narrower than by G₀W₀ in our tests.", "With spin–orbit coupling a gap in r²SCAN+rVV10 is usually too narrow, so it needn't be nearer the real one than the gap without."], "values": {"r²SCAN_gap_without_the_coupling_eV": 2.38, "r²SCAN_gap_with_the_coupling_eV": 2.14, "valence_top_at": "near k = (0.03, 0, 0.38)", "conduction_bottom_at": "near k = (0, 0.03, 0)", "valence_spin_splitting_meV": 46, "conduction_spin_splitting_meV": 16, "conduction_spin_splitting_coefficient_α_eV_Å": 0.33}, "measured": ["Measured on HgIBr (alloy, Cmc21): band gap 2.7 eV (approximate absorption edge from UV-vis diffuse reflectance)."], "structure": {"cell": {"a": 4.548, "b": 7.199, "c": 13.067}, "sites": [["Hg", "4a", 0, 0.1577, 0], ["I", "4a", 0, 0.111, 0.3618], ["Br", "4a", 0, 0.4158, 0.128]], "relaxed_in": "r²SCAN+rVV10", "starting_structure": "a calculated one from the Materials Project"}, "ground_state": {"method": "r²SCAN+rVV10", "program": "dft", "energy_above_hull_meV_per_atom": 6, "magnetic_order": "none"}, "notes_on_the_results": {"notes": ["Without the coupling, neither edge is a threefold level that lies clear of the other bands, so no split-off energy is given.", "Spins at the valence edge: the next level's spin isn't opposed to the edge's. The edge and the nearest level with an opposed spin lie 46 meV apart. The edge lies 0.074 Å⁻¹ from the zone-boundary point k = (0, 0, 0.5), where time reversal makes them meet, and 12 meV higher than the band there. At that point the level is fourfold, or nearly, so no one linear coefficient describes it.", "Spins at the conduction edge: the band's two branches lie 16 meV apart. The edge lies 0.024 Å⁻¹ from Γ, where time reversal makes them meet, and 1.8 meV lower than the band there. Near Γ they part by 2αk, with a linear coefficient α of 0.33 eV Å along [0 1 0], 0.21 along [1 0 0], and next to nothing at right angles to both. The spins circle round the point at right angles to k, in Rashba's pattern. Their component along any one axis makes up at most 72% of their squared length, with each direction of k weighted by its splitting squared. Rashba's pattern makes up 95% of the spins' squared length, with the same weights."]}, "run_times": {"this_property": ["r²SCAN single point, 2 runs (6 atoms): 8 s (48 k-points) and 11 s (243 k-points) on 4 vCPUs (Intel Xeon 6975P-C).", "r²SCAN single point with band energies, 2 runs (6 atoms, 48 k-points): 7 s (bands at 17 k-points) and 13 s (bands at 79 k-points) on 4 vCPUs.", "r²SCAN+SOC single point with band energies (6 atoms, 48 k-points, with a search for the band edges over many further k-points): 25 s on 16 vCPUs (AMD EPYC).", "Together these used 9.3 vCPU-minutes."]}}